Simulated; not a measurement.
{"material": "amorphous Hf₀.₈Pr₀.₂O₁.₆₃N₀.₁₈ on AlGaAs₂", "family": "amorphous insulators on silicon, germanium and other cubic channels", "design": {"channel": "AlGaAs2", "host": "Hf", "guest": "Pr", "share": 0.2, "nitrogen": 0.1}, "what": "one periodic stack of amorphous Hf₀.₈Pr₀.₂O₁.₆₃N₀.₁₈ and AlGaAs₂(001), with two interfaces", "formula": "Al24Ga24Hf36Pr9As40N9O84", "method": "A stack is periodic, with two abrupt interfaces on AlGaAs₂(001), and has no native oxide, interlayer, hydrogen or fixed charge. Both of the channel's faces end in Al and Ga. The insulator has just enough extra anions to take the electrons of the faces' cut bonds. The channel is an unstrained, ordered cell of eight atoms, and not a random alloy. The insulator was melted and quenched between the faces by the learned potential PET-MAD, with every mass set to 25 u, under restraints that keep the channel whole, its back bonds free of anions, the anions apart and the film unpolarised. Then r²SCAN relaxed it for up to about eight steps at one k-point, with the channel's inner planes held, and lined up the two sides by the potentials at their atoms. The insulator's edges are medians over 6 cells of the glass alone, which PET-MAD quenched and r²SCAN relaxed. They are from PBE0 with 1/ε∞ of exact exchange, in one snapshot of PET-MAD's zero-point and 300 K vibrations. The channel's edges are HSE06's at r²SCAN's lattice, with the valence edge raised as spin–orbit coupling raises r²SCAN's. The code is our DFT code, but for the channel's lattice and spin–orbit shift and the glass's ε∞, which are VASP's.", "check_against_measurements": {"summary": "This method failed its check, against internal photoemission from one group on 12 channels and photoemission from seven groups on silicon. Between channels, a change in the insulator's conduction edge over the channel's valence edge was 0.68 eV off (root mean square), where 0.5 was allowed and predicting no change gives 0.70. A change of insulator was 0.69 eV off for electrons, against 0.64, and 0.87 for holes, against 0.92. Without silica, both were about twice as far off as predicting no change. Against internal photoemission, the conduction edges of insulators other than silica lay 0.5 eV too low on silicon, on average, and 0.5 eV too high on germanium. Barriers for holes were 0.7 eV too high on average, and Al₂O₃'s and HfO₂'s on silicon 0.9 to 2.3 eV too high. Nine of the alloy channels weren't compared, SiGe among them. The channel's gap, which the barrier for electrons subtracts, is unchecked, as are the density, the permittivity and the bonds.", "properties": {}}, "known_limit": "Where our DFT code holds a lanthanide's 4f shell in the core, it uses pslibrary's PAW files with an added f projector. That projector was set by agreement with VASP, so a repeat in VASP isn't wholly independent.", "caveats": ["The potential feels no long-range field, and it sets where the ions near the interface end up, and so the interface's dipole. Melting eight pairs again in r²SCAN moved their mean barriers by up to 0.7 eV, and the standard errors leave that out.", "A stack has a gap if r²SCAN gives it over 0.3 eV at its one k-point. The others are averaged in, and the mean is unsound if they are the majority.", "The learned potential treated Pr as La. DFT has Pr with its 4f shell in the core, so the edges leave out any 4f levels.", "By our own rule, a cell is partly crystallised if its cations' strongest Bragg peak is over half a perfect crystal's. Glassy ones have 0.15 to 0.4 of it, and some lie between.", "The hybrid's gaps of these glasses can miss those of real films by about 2 eV either way. Silica's is 9.9 eV against a measured 8.9 (Afanas'ev and Stesmans, 2000)."], "this_stack": {"electron_barrier_ev": 1.209, "hole_barrier_ev": 2.247, "r2scan_gap_at_one_k_point_ev": 1.882}, "mean_of_all_stacks": {"electron_barrier_ev": 1.237, "hole_barrier_ev": 2.22, "percent_with_a_gap": 100.0}, "partly_crystallised": false, "strongest_bragg_peak_of_the_cations": 0.24, "mean_atom_of_the_channel_faces": {"bonds_to_insulator_anions": 2.062, "bonds_to_insulator_cations": 0.188, "bonds_along_the_face": 0.0, "share_with_under_four_bonds": 0.062}, "largest_force_left_ev_angstrom": 0.344, "quench_ps": 13.8, "structure_from_learned_potential": {"lattice_angstrom": [[11.347, 0.0, 0.0], [0.0, 11.347, 0.0], [0.0, 0.0, 31.317]], "sites_fractional": [["Al", 0.0286, 0.0201, 0.451], ["Ga", 0.2413, 0.2565, 0.4572], ["Al", 0.0478, 0.5364, 0.4578], ["Ga", 0.2486, 0.749, 0.455], ["Al", 0.5252, 0.0136, 0.4397], ["Ga", 0.7376, 0.2345, 0.4541], ["Al", 0.5529, 0.5223, 0.4755], ["Ga", 0.7388, 0.764, 0.4471], ["As", 0.1318, 0.3886, 0.4095], ["As", 0.3752, 0.137, 0.4093], ["As", 0.1308, 0.8757, 0.4079], ["As", 0.3885, 0.6222, 0.4146], ["As", 0.6218, 0.3824, 0.4138], ["As", 0.881, 0.127, 0.4087], ["As", 0.6269, 0.8743, 0.3956], ["As", 0.8804, 0.6257, 0.4142], ["Al", 0.0037, 0.2555, 0.3638], ["Ga", 0.2541, 0.0045, 0.363], ["Al", 0.0003, 0.7499, 0.3638], ["Ga", 0.2604, 0.5091, 0.364], ["Al", 0.5042, 0.2583, 0.3639], ["Ga", 0.7597, 0.0076, 0.3601], ["Al", 0.4917, 0.7419, 0.3612], ["Ga", 0.7504, 0.4982, 0.3654], ["As", 0.1246, 0.125, 0.317], ["As", 0.3754, 0.375, 0.317], ["As", 0.1246, 0.625, 0.317], ["As", 0.3754, 0.875, 0.317], ["As", 0.6246, 0.125, 0.317], ["As", 0.8754, 0.375, 0.317], ["As", 0.6246, 0.625, 0.317], ["As", 0.8754, 0.875, 0.317], ["Al", 0.0, 0.0, 0.2718], ["Ga", 0.25, 0.25, 0.2718], ["Al", 0.0, 0.5, 0.2718], ["Ga", 0.25, 0.75, 0.2718], ["Al", 0.5, 0.0, 0.2718], ["Ga", 0.75, 0.25, 0.2718], ["Al", 0.5, 0.5, 0.2718], ["Ga", 0.75, 0.75, 0.2718], ["As", 0.1246, 0.375, 0.2265], ["As", 0.3754, 0.125, 0.2265], ["As", 0.1246, 0.875, 0.2265], ["As", 0.3754, 0.625, 0.2265], ["As", 0.6246, 0.375, 0.2265], ["As", 0.8754, 0.125, 0.2265], ["As", 0.6246, 0.875, 0.2265], ["As", 0.8754, 0.625, 0.2265], ["Al", 0.0, 0.25, 0.1812], ["Ga", 0.25, 0.0, 0.1812], ["Al", 0.0, 0.75, 0.1812], ["Ga", 0.25, 0.5, 0.1812], ["Al", 0.5, 0.25, 0.1812], ["Ga", 0.75, 0.0, 0.1812], ["Al", 0.5, 0.75, 0.1812], ["Ga", 0.75, 0.5, 0.1812], ["As", 0.1246, 0.125, 0.1359], ["As", 0.3754, 0.375, 0.1359], ["As", 0.1246, 0.625, 0.1359], ["As", 0.3754, 0.875, 0.1359], ["As", 0.6246, 0.125, 0.1359], ["As", 0.8754, 0.375, 0.1359], ["As", 0.6246, 0.625, 0.1359], ["As", 0.8754, 0.875, 0.1359], ["Al", 0.9949, 0.0023, 0.0871], ["Ga", 0.2485, 0.2517, 0.0931], ["Al", 0.9895, 0.5031, 0.0907], ["Ga", 0.2395, 0.7618, 0.0902], ["Al", 0.5009, 0.9988, 0.0926], ["Ga", 0.7498, 0.2536, 0.0886], ["Al", 0.5011, 0.497, 0.0898], ["Ga", 0.7522, 0.7511, 0.0904], ["As", 0.1171, 0.3715, 0.0472], ["As", 0.3679, 0.1188, 0.0513], ["As", 0.108, 0.8651, 0.0386], ["As", 0.3812, 0.6415, 0.0486], ["As", 0.6177, 0.3721, 0.041], ["As", 0.8828, 0.1443, 0.0417], ["As", 0.6294, 0.8814, 0.046], ["As", 0.8576, 0.6152, 0.043], ["Al", 0.0439, 0.2572, 0.9849], ["Ga", 0.227, 0.019, 0.0036], ["Al", 0.9952, 0.6959, 0.9918], ["Ga", 0.2212, 0.5362, 0.0199], ["Al", 0.5038, 0.2175, 0.003], ["Ga", 0.7449, 0.0197, 0.002], ["Al", 0.5109, 0.7551, 0.9999], ["Ga", 0.695, 0.5355, 0.9938], ["O", 0.493, 0.0986, 0.7158], ["Hf", 0.902, 0.8878, 0.5391], ["O", 0.9047, 0.4222, 0.7552], ["O", 0.5234, 0.685, 0.6649], ["N", 0.4264, 0.7371, 0.5797], ["O", 0.3151, 0.5511, 0.6371], ["Hf", 0.0465, 0.2026, 0.6234], ["Hf", 0.6829, 0.0122, 0.8478], ["O", 0.9742, 0.1728, 0.7485], ["O", 0.4711, 0.8432, 0.9543], ["O", 0.1329, 0.6224, 0.9834], ["O", 0.0289, 0.2357, 0.5568], ["O", 0.6055, 0.1387, 0.5428], ["O", 0.6294, 0.6679, 0.4784], ["Hf", 0.0152, 0.3298, 0.8896], ["O", 0.3745, 0.5991, 0.786], ["Hf", 0.4895, 0.7541, 0.513], ["Pr", 0.1278, 0.665, 0.9062], ["O", 0.1922, 0.7401, 0.8418], ["O", 0.9577, 0.8891, 0.7549], ["O", 0.4815, 0.6835, 0.8664], ["Hf", 0.4867, 0.734, 0.8057], ["Hf", 0.1476, 0.1164, 0.5295], ["O", 0.4015, 0.0028, 0.8744], ["N", 0.0396, 0.8994, 0.9042], ["O", 0.7851, 0.0593, 0.7916], ["O", 0.5107, 0.4099, 0.6773], ["O", 0.7561, 0.4617, 0.9461], ["O", 0.0231, 0.9782, 0.5073], ["O", 0.3014, 0.0334, 0.5387], ["O", 0.4504, 0.3992, 0.596], ["N", 0.0223, 0.5083, 0.8797], ["O", 0.0624, 0.848, 0.6877], ["O", 0.8389, 0.9735, 0.9532], ["Hf", 0.8643, 0.8388, 0.9072], ["O", 0.0806, 0.0351, 0.7992], ["Hf", 0.9192, 0.4719, 0.639], ["O", 0.9252, 0.8834, 0.604], ["O", 0.5714, 0.6656, 0.7541], ["O", 0.019, 0.0606, 0.667], ["Hf", 0.386, 0.5547, 0.5755], ["O", 0.7932, 0.0246, 0.5571], ["Hf", 0.1367, 0.3807, 0.5545], ["O", 0.6317, 0.2474, 0.6112], ["Pr", 0.5125, 0.4416, 0.7499], ["O", 0.7709, 0.1444, 0.6982], ["O", 0.8729, 0.1739, 0.6127], ["O", 0.5528, 0.0792, 0.8014], ["Hf", 0.6271, 0.413, 0.6289], ["O", 0.954, 0.6074, 0.6751], ["O", 0.6881, 0.9386, 0.7305], ["O", 0.1248, 0.6598, 0.4797], ["N", 0.2492, 0.0294, 0.7193], ["O", 0.7956, 0.7356, 0.7341], ["Hf", 0.0664, 0.0168, 0.7299], ["O", 0.1737, 0.6858, 0.73], ["O", 0.7865, 0.8802, 0.4885], ["Hf", 0.3896, 0.9987, 0.7589], ["Hf", 0.9829, 0.7165, 0.7234], ["Hf", 0.436, 0.1768, 0.8408], ["O", 0.3156, 0.7996, 0.5079], ["O", 0.061, 0.1442, 0.8773], ["Hf", 0.2028, 0.6365, 0.79], ["O", 0.7418, 0.7005, 0.8944], ["O", 0.1299, 0.1297, 0.4645], ["Hf", 0.0823, 0.9108, 0.6296], ["Hf", 0.7944, 0.8657, 0.7788], ["O", 0.832, 0.8854, 0.8442], ["Hf", 0.8456, 0.3037, 0.7165], ["Hf", 0.9472, 0.1343, 0.8172], ["Pr", 0.7937, 0.0095, 0.6459], ["O", 0.8153, 0.5537, 0.8346], ["N", 0.181, 0.3292, 0.6153], ["O", 0.0185, 0.4792, 0.5089], ["Hf", 0.0814, 0.6498, 0.5453], ["N", 0.2474, 0.2742, 0.5186], ["Hf", 0.9964, 0.0587, 0.9283], ["O", 0.9781, 0.3281, 0.6686], ["Hf", 0.7614, 0.2206, 0.566], ["Hf", 0.5819, 0.735, 0.9133], ["Hf", 0.6203, 0.7805, 0.7078], ["Pr", 0.7309, 0.2585, 0.9251], ["Hf", 0.3144, 0.8853, 0.5734], ["O", 0.2274, 0.5409, 0.5517], ["N", 0.1232, 0.1176, 0.9724], ["O", 0.9313, 0.24, 0.9451], ["O", 0.6243, 0.8306, 0.5515], ["Pr", 0.3187, 0.718, 0.6797], ["O", 0.6273, 0.8551, 0.8107], ["O", 0.012, 0.5313, 0.5877], ["O", 0.3684, 0.195, 0.6457], ["N", 0.5936, 0.6469, 0.9707], ["Pr", 0.205, 0.9495, 0.8498], ["O", 0.6443, 0.0942, 0.462], ["O", 0.2659, 0.8911, 0.6389], ["Hf", 0.3808, 0.0313, 0.666], ["O", 0.143, 0.7994, 0.5767], ["O", 0.804, 0.2716, 0.5067], ["Pr", 0.2169, 0.2934, 0.7749], ["O", 0.3039, 0.3805, 0.718], ["O", 0.311, 0.103, 0.8033], ["O", 0.1357, 0.3371, 0.9431], ["O", 0.9182, 0.7122, 0.5351], ["O", 0.1539, 0.4727, 0.7997], ["O", 0.4239, 0.3143, 0.8007], ["O", 0.7646, 0.4245, 0.673], ["O", 0.5086, 0.9213, 0.4858], ["Pr", 0.4299, 0.1936, 0.5709], ["O", 0.8243, 0.1101, 0.8722], ["O", 0.4168, 0.2861, 0.9645], ["Hf", 0.5942, 0.7368, 0.6083], ["O", 0.8433, 0.361, 0.8815], ["O", 0.4417, 0.9898, 0.6061], ["Hf", 0.6518, 0.1194, 0.7451], ["O", 0.362, 0.8541, 0.794], ["N", 0.9357, 0.6912, 0.9374], ["O", 0.8004, 0.399, 0.59], ["O", 0.4534, 0.8776, 0.7072], ["O", 0.3068, 0.2356, 0.8795], ["O", 0.6395, 0.9128, 0.9025], ["Hf", 0.3315, 0.3749, 0.655], ["Hf", 0.9597, 0.492, 0.8085], ["Hf", 0.4927, 0.0077, 0.9274], ["O", 0.1271, 0.0556, 0.5941], ["O", 0.0077, 0.3015, 0.8235], ["O", 0.3395, 0.0515, 0.9566], ["O", 0.4467, 0.5775, 0.5134], ["O", 0.6821, 0.2939, 0.7515], ["O", 0.5803, 0.1424, 0.8846], ["Hf", 0.655, 0.989, 0.5166], ["O", 0.636, 0.5739, 0.595], ["O", 0.0069, 0.6492, 0.7831], ["Pr", 0.8015, 0.5066, 0.5268], ["Hf", 0.8442, 0.5484, 0.8971], ["Hf", 0.2731, 0.22, 0.9393], ["O", 0.6019, 0.1106, 0.9761], ["O", 0.6945, 0.8286, 0.649], ["O", 0.6328, 0.4364, 0.5105]]}, "structure_after_r2scan": {"lattice_angstrom": [[11.347, 0.0, 0.0], [0.0, 11.347, 0.0], [0.0, 0.0, 31.317]], "sites_fractional": [["Al", 0.0324, 0.0201, 0.4494], ["Ga", 0.2381, 0.2567, 0.4586], ["Al", 0.039, 0.5322, 0.4561], ["Ga", 0.2467, 0.7451, 0.4539], ["Al", 0.524, 0.0136, 0.4385], ["Ga", 0.7335, 0.2377, 0.4568], ["Al", 0.5473, 0.5233, 0.4741], ["Ga", 0.7353, 0.7595, 0.445], ["As", 0.1308, 0.3867, 0.4093], ["As", 0.3726, 0.1383, 0.4096], ["As", 0.1314, 0.8739, 0.4067], ["As", 0.387, 0.6202, 0.4137], ["As", 0.6211, 0.3814, 0.4131], ["As", 0.8788, 0.1284, 0.4104], ["As", 0.6266, 0.8753, 0.3941], ["As", 0.8777, 0.6243, 0.412], ["Al", 0.0023, 0.2537, 0.3642], ["Ga", 0.254, 0.0045, 0.3628], ["Al", 0.9998, 0.7497, 0.3632], ["Ga", 0.2593, 0.5075, 0.3638], ["Al", 0.5041, 0.2574, 0.3638], ["Ga", 0.7612, 0.0094, 0.3604], ["Al", 0.4916, 0.7419, 0.361], ["Ga", 0.7488, 0.4966, 0.3649], ["As", 0.1246, 0.125, 0.317], ["As", 0.3754, 0.375, 0.317], ["As", 0.1246, 0.625, 0.317], ["As", 0.3754, 0.875, 0.317], ["As", 0.6246, 0.125, 0.317], ["As", 0.8754, 0.375, 0.317], ["As", 0.6246, 0.625, 0.317], ["As", 0.8754, 0.875, 0.317], ["Al", 0.0, 0.0, 0.2718], ["Ga", 0.25, 0.25, 0.2718], ["Al", 0.0, 0.5, 0.2718], ["Ga", 0.25, 0.75, 0.2718], ["Al", 0.5, 0.0, 0.2718], ["Ga", 0.75, 0.25, 0.2718], ["Al", 0.5, 0.5, 0.2718], ["Ga", 0.75, 0.75, 0.2718], ["As", 0.1246, 0.375, 0.2265], ["As", 0.3754, 0.125, 0.2265], ["As", 0.1246, 0.875, 0.2265], ["As", 0.3754, 0.625, 0.2265], ["As", 0.6246, 0.375, 0.2265], ["As", 0.8754, 0.125, 0.2265], ["As", 0.6246, 0.875, 0.2265], ["As", 0.8754, 0.625, 0.2265], ["Al", 0.0, 0.25, 0.1812], ["Ga", 0.25, 0.0, 0.1812], ["Al", 0.0, 0.75, 0.1812], ["Ga", 0.25, 0.5, 0.1812], ["Al", 0.5, 0.25, 0.1812], ["Ga", 0.75, 0.0, 0.1812], ["Al", 0.5, 0.75, 0.1812], ["Ga", 0.75, 0.5, 0.1812], ["As", 0.1246, 0.125, 0.1359], ["As", 0.3754, 0.375, 0.1359], ["As", 0.1246, 0.625, 0.1359], ["As", 0.3754, 0.875, 0.1359], ["As", 0.6246, 0.125, 0.1359], ["As", 0.8754, 0.375, 0.1359], ["As", 0.6246, 0.625, 0.1359], ["As", 0.8754, 0.875, 0.1359], ["Al", 0.9967, 0.0003, 0.0868], ["Ga", 0.2497, 0.2507, 0.0931], ["Al", 0.9893, 0.5022, 0.0899], ["Ga", 0.2413, 0.7589, 0.09], ["Al", 0.5027, 0.9965, 0.0917], ["Ga", 0.7505, 0.2531, 0.0886], ["Al", 0.5006, 0.4974, 0.0897], ["Ga", 0.7524, 0.7494, 0.0896], ["As", 0.1157, 0.3665, 0.0467], ["As", 0.371, 0.1194, 0.0508], ["As", 0.1083, 0.861, 0.0384], ["As", 0.382, 0.6397, 0.0469], ["As", 0.6162, 0.3693, 0.0413], ["As", 0.8825, 0.1413, 0.0408], ["As", 0.6271, 0.8764, 0.0433], ["As", 0.8522, 0.6089, 0.0419], ["Al", 0.0405, 0.2479, 0.9847], ["Ga", 0.2318, 0.0144, 0.0047], ["Al", 0.9918, 0.6897, 0.9921], ["Ga", 0.2222, 0.5299, 0.0194], ["Al", 0.5069, 0.2159, 0.0015], ["Ga", 0.744, 0.0165, 0.0004], ["Al", 0.5107, 0.7475, 0.996], ["Ga", 0.6881, 0.5247, 0.9904], ["O", 0.4893, 0.0737, 0.7093], ["Hf", 0.9013, 0.8872, 0.534], ["O", 0.8843, 0.3863, 0.7616], ["O", 0.5184, 0.6814, 0.6622], ["N", 0.4286, 0.7399, 0.5776], ["O", 0.2964, 0.562, 0.6364], ["Hf", 0.0282, 0.1842, 0.6247], ["Hf", 0.6782, 0.0053, 0.8443], ["O", 0.0299, 0.1595, 0.7555], ["O", 0.4704, 0.8355, 0.9505], ["O", 0.1307, 0.6185, 0.9845], ["O", 0.0212, 0.2206, 0.5576], ["O", 0.605, 0.1263, 0.547], ["O", 0.6219, 0.6679, 0.4754], ["Hf", 0.017, 0.3196, 0.8894], ["O", 0.3584, 0.6056, 0.775], ["Hf", 0.4892, 0.7541, 0.5114], ["Pr", 0.1216, 0.6555, 0.9084], ["O", 0.1876, 0.7273, 0.844], ["O", 0.9386, 0.8918, 0.7333], ["O", 0.4892, 0.6725, 0.8583], ["Hf", 0.4825, 0.7259, 0.798], ["Hf", 0.1473, 0.1097, 0.53], ["O", 0.3966, 0.9965, 0.8741], ["N", 0.0394, 0.8845, 0.9051], ["O", 0.7836, 0.0526, 0.7882], ["O", 0.4866, 0.413, 0.6739], ["O", 0.7489, 0.4462, 0.9433], ["O", 0.0318, 0.9692, 0.5043], ["O", 0.3061, 0.0341, 0.5363], ["O", 0.4263, 0.4047, 0.5938], ["N", 0.0218, 0.4975, 0.8792], ["O", 0.0466, 0.7844, 0.6683], ["O", 0.8381, 0.9668, 0.9508], ["Hf", 0.8622, 0.8305, 0.9058], ["O", 0.0539, 0.9794, 0.8015], ["Hf", 0.9495, 0.4487, 0.6365], ["O", 0.9249, 0.891, 0.5978], ["O", 0.5768, 0.6325, 0.7531], ["O", 0.0335, 0.0361, 0.6688], ["Hf", 0.3695, 0.5609, 0.5734], ["O", 0.8081, 0.0369, 0.5425], ["Hf", 0.1133, 0.3775, 0.5528], ["O", 0.6228, 0.2652, 0.6071], ["Pr", 0.486, 0.4355, 0.7477], ["O", 0.7792, 0.1404, 0.7029], ["O", 0.8608, 0.1354, 0.6162], ["O", 0.5421, 0.0699, 0.7975], ["Hf", 0.6114, 0.4225, 0.6299], ["O", 0.9655, 0.558, 0.6841], ["O", 0.6897, 0.9276, 0.7261], ["O", 0.1225, 0.6519, 0.4768], ["N", 0.2558, 0.0043, 0.7174], ["O", 0.7936, 0.7218, 0.7345], ["Hf", 0.0793, 0.006, 0.734], ["O", 0.1605, 0.7226, 0.7349], ["O", 0.7832, 0.8757, 0.4842], ["Hf", 0.3899, 0.9819, 0.7596], ["Hf", 0.9764, 0.6992, 0.7195], ["Hf", 0.422, 0.1669, 0.8393], ["O", 0.315, 0.798, 0.5055], ["O", 0.0561, 0.1223, 0.8759], ["Hf", 0.1887, 0.6383, 0.79], ["O", 0.741, 0.6944, 0.8934], ["O", 0.1303, 0.1307, 0.4641], ["Hf", 0.0837, 0.8955, 0.6246], ["Hf", 0.7975, 0.8601, 0.7764], ["O", 0.83, 0.8791, 0.8418], ["Hf", 0.8103, 0.3159, 0.7126], ["Hf", 0.9528, 0.1169, 0.8185], ["Pr", 0.8256, 0.9717, 0.6646], ["O", 0.8179, 0.5511, 0.8351], ["N", 0.1258, 0.3531, 0.6197], ["O", 0.0078, 0.4713, 0.5068], ["Hf", 0.0771, 0.6527, 0.5426], ["N", 0.2377, 0.2735, 0.5213], ["Hf", 0.0022, 0.0441, 0.9302], ["O", 0.9519, 0.295, 0.6714], ["Hf", 0.763, 0.2081, 0.5683], ["Hf", 0.579, 0.7271, 0.908], ["Hf", 0.6201, 0.7579, 0.7084], ["Pr", 0.7306, 0.2442, 0.9202], ["Hf", 0.3182, 0.8878, 0.5726], ["O", 0.2151, 0.5328, 0.5491], ["N", 0.1265, 0.1107, 0.9728], ["O", 0.9309, 0.2245, 0.9434], ["O", 0.6274, 0.8306, 0.5505], ["Pr", 0.3098, 0.7235, 0.6837], ["O", 0.6281, 0.8466, 0.8034], ["O", 0.0028, 0.5458, 0.5856], ["O", 0.3343, 0.205, 0.6415], ["N", 0.5901, 0.6383, 0.966], ["Pr", 0.203, 0.9337, 0.8505], ["O", 0.6373, 0.0987, 0.4623], ["O", 0.2688, 0.8854, 0.638], ["Hf", 0.3635, 0.0465, 0.6634], ["O", 0.1484, 0.7984, 0.5717], ["O", 0.7971, 0.2755, 0.5095], ["Pr", 0.201, 0.2877, 0.7748], ["O", 0.2834, 0.3808, 0.7153], ["O", 0.2966, 0.091, 0.802], ["O", 0.133, 0.3293, 0.9441], ["O", 0.9155, 0.7096, 0.5289], ["O", 0.1461, 0.4707, 0.7969], ["O", 0.4068, 0.3049, 0.8002], ["O", 0.7506, 0.4323, 0.67], ["O", 0.5096, 0.9173, 0.4831], ["Pr", 0.4295, 0.198, 0.5698], ["O", 0.8157, 0.1062, 0.8675], ["O", 0.4208, 0.2849, 0.963], ["Hf", 0.5984, 0.7339, 0.6068], ["O", 0.8474, 0.3524, 0.8783], ["O", 0.4355, 0.0007, 0.6067], ["Hf", 0.6445, 0.1081, 0.7421], ["O", 0.3524, 0.8502, 0.7995], ["N", 0.9297, 0.6811, 0.9376], ["O", 0.8282, 0.378, 0.5905], ["O", 0.461, 0.8339, 0.7252], ["O", 0.3004, 0.2264, 0.8807], ["O", 0.636, 0.9052, 0.898], ["Hf", 0.3029, 0.3866, 0.6529], ["Hf", 0.9553, 0.4777, 0.8085], ["Hf", 0.4921, 0.0021, 0.9257], ["O", 0.1366, 0.0542, 0.5946], ["O", 0.0206, 0.2877, 0.8249], ["O", 0.343, 0.0478, 0.9568], ["O", 0.4409, 0.5774, 0.5129], ["O", 0.6453, 0.2858, 0.7436], ["O", 0.5753, 0.1352, 0.8805], ["Hf", 0.6556, 0.9869, 0.5151], ["O", 0.6456, 0.5715, 0.5925], ["O", 0.9973, 0.6361, 0.7805], ["Pr", 0.7982, 0.4977, 0.5321], ["Hf", 0.8432, 0.539, 0.897], ["Hf", 0.2748, 0.2165, 0.9412], ["O", 0.6047, 0.1097, 0.9733], ["O", 0.6994, 0.8144, 0.6497], ["O", 0.6276, 0.4355, 0.5076]]}, "definitions": "The barrier for holes is the channel's valence edge less the insulator's, and that for electrons is the insulator's conduction edge less the channel's. By our own rule, the glass's valence edge passes over one filled level for every 20 anions, which in oxides usually puts it 0.2 to 0.7 eV under the highest, and with nitrogen can put it further. Its conduction edge passes over up to as many empty levels that are spread over fewer than ten atoms.", "run_times": ["r²SCAN and HSE06 on the channel's crystal in our DFT code (8 atoms): 41 s on 16 vCPUs (AMD EPYC).", "melt, quench and vibrations of the glass with PET-MAD, 6 runs (98 atoms): 1,016 to 1,277 s each on 4 vCPUs (Intel Xeon).", "r²SCAN relaxation of the glass in our DFT code, 6 runs (98 atoms): 283 to 910 s each on 16 vCPUs (AMD EPYC, Intel Xeon).", "levels of the glass in our DFT code, once with HSE06 and twice with dielectric-dependent PBE0, 6 runs (98 atoms): 601 to 1,090 s each on 16 vCPUs (Intel Xeon).", "melt and quench of the insulator on the channel with PET-MAD, 10 runs (226 atoms): 621 to 1,468 s each on 16 vCPUs (AMD EPYC, Intel Xeon).", "r²SCAN relaxation of the stack in our DFT code, 10 runs (226 atoms): 269 to 1,190 s each on 16 vCPUs (AMD EPYC, Intel Xeon)."]}